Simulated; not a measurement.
{"material": "amorphous SiO₂/largely crystalline HfO₂ with an oxide layer of 50% Tc and 50% Yb", "family": "dipole layers between amorphous silica and largely crystalline hafnia", "design": {"dopant": "Tc", "codopant": "Yb", "share": 50}, "added_cations_1e14_per_cm2": {"Tc": 3.63, "Yb": 3.63}, "method": "Learned potentials made this structure. NEP89 quenched the two films, and PET-MAD relaxed them, and then, with every mass set to 25 u, melted the middle of the stack at 5000 K, held it at 3200 K for 4.5 ps, cooled it to 1400 K in 9 ps and then to 100 K, and relaxed it. r²SCAN in VASP at 420 eV (PAW, Γ point, dipole correction) then relaxed it for up to 12 steps, towards 0.12 eV/Å. Atoms tagged 0 stayed where the potentials put them, and those tagged 2 moved as one body. A threshold shift is the vacuum step of a blank, which is the same stack with a layer of HfO₂, less this stack's. The learned potential is poor for open 4f shells, so it melted Lu in place of Yb, and only the DFT relaxation tells the two apart. There Yb is trivalent, with its 4f electrons held in the core, so their levels are left out of the gap. In trials with Tc alone, no chain of bonds joined the silica to the hafnia in 8 of 11 cells. The shift of such a cell is that of two separate faces with the oxide between them, and not of a bonded gate stack. Our DFT code has no PAW file of Eu, Gd or Yb with 4f in the core, so VASP calculated these cells. The undoped ones are our DFT code's.", "check_against_measurements": "This method missed its check: for six elements, differences between mean shifts were 0.32 V off, where 0.25 was allowed and predicting no change gives 0.44. That supports a large change's direction, and not its size. The other quantities are unchecked. No measured shift was compared for Tc. No measured shift was compared for Yb.", "limits": "There is no silicon channel, gate metal or fixed charge, and the layer was put at the interface by hand. The potentials have no explicit long-range electrostatics. PET-MAD's energies favour large dipoles more than r²SCAN's do, so it probably exaggerates differences between layers. The slab's free faces can set its gap. The melt's height is fixed by an assumed volume for each oxide, which the added thickness mostly repeats.", "note": "This is one small glass. Its step scatters from glass to glass by 0.6 to 1.2 V, depending on the layer, so only the mean of many is a prediction. A state's shares are of its weight inside VASP's PAW spheres, and another division would give other shares.", "zero_of_the_shifts": "The blank only adds HfO₂ to HfO₂, which should shift nothing, yet its vacuum step lies 0.26 ± 0.05 V from that of the stack with no layer, for an unknown cause. So the zero of these shifts is unsure by about that much, and those from the blank were mostly more negative than the measured ones.", "r2SCAN": {"vacuum_step_hafnia_less_silica_eV": -1.644, "slab_gap_eV": 0.993, "highest_filled_state_shares": {"O": 0.89, "Si": 0.01, "Hf": 0.01, "Tc": 0.01, "Yb": 0.08}, "lowest_empty_state_shares": {"O": 0.36, "Si": 0.0, "Hf": 0.04, "Tc": 0.6, "Yb": 0.0}, "threshold_shift_V": 1.096, "largest_force_left_eV_per_angstrom": 0.279, "dopants": {"Tc": {"effective_coordination_number": 4.07, "oxygen_bond_angstrom": 1.742, "share_of_its_oxygens_on_Si": 0.0, "share_of_its_oxygens_on_Hf": 0.65}, "Yb": {"effective_coordination_number": 5.22, "oxygen_bond_angstrom": 2.226, "share_of_its_oxygens_on_Si": 0.63, "share_of_its_oxygens_on_Hf": 0.37}}, "Si_O_Si_bridges": 41, "oxygens_on_one_Si": 14, "O_O_bonds": 0}, "structure_from_the_learned_potentials": {"cell_angstrom": [10.5, 10.5, 31.0], "elements": "O O Si Si O O O O O Si O O O Si Si Si O O Si O Si O O Si O Si O Si O O O O O O O Si Si O Si O Si Si Si O O O Si Si O Si O O O O Si O O Si O O O O O O Si O O O O O Si O Hf O O O O Hf Hf Hf O O O O O Hf O Hf O Hf O O O O Hf Hf O O Hf O O O Hf Hf Hf O O O O Hf O O Hf O O Hf Hf O O O O O O O O Hf O Hf O O O O Hf O O O Hf Hf O Hf O O Hf O O O O O Tc Tc Yb Yb O O O Yb O O Tc O O O Yb O O O O O O Tc O O", "tags": "0101110001010011111010110011101101100000001000010100000110111011010100112212122211112121211122221212111212221122211211221221111211121221222112121111111111111111111111111111", "positions_angstrom": [[4.548, 9.423, 6.516], [9.835, 3.374, 9.632], [1.286, 8.733, 9.125], [0.246, 2.072, 10.082], [7.386, 1.699, 13.874], [3.771, 1.961, 11.359], [8.358, 1.677, 8.686], [8.595, 7.397, 7.979], [8.01, 4.345, 7.791], [4.272, 5.646, 10.41], [7.079, 8.586, 6.026], [9.994, 0.825, 10.803], [4.397, 6.359, 8.903], [4.321, 5.8, 7.406], [7.564, 0.153, 13.544], [2.375, 1.82, 12.202], [8.905, 9.141, 9.798], [9.635, 5.175, 16.75], [9.453, 7.269, 12.207], [0.946, 1.65, 8.668], [9.349, 7.606, 9.399], [2.76, 8.645, 8.437], [5.918, 1.57, 9.905], [1.2, 2.839, 14.981], [8.089, 6.135, 5.8], [7.242, 4.876, 6.447], [7.882, 10.348, 11.955], [4.501, 2.431, 9.977], [6.449, 9.535, 13.906], [6.336, 0.711, 5.544], [4.26, 9.169, 11.625], [2.741, 5.887, 11.123], [6.229, 2.314, 7.583], [4.578, 7.434, 17.382], [1.311, 2.527, 11.188], [0.662, 1.818, 7.057], [0.393, 9.435, 6.45], [3.767, 2.085, 8.518], [6.037, 2.273, 5.986], [2.039, 2.406, 6.481], [8.977, 3.139, 8.255], [6.831, 1.205, 8.584], [2.694, 9.393, 11.767], [0.237, 0.528, 6.151], [6.647, 10.227, 7.963], [4.456, 2.57, 5.845], [3.451, 2.866, 7.1], [9.238, 9.957, 11.162], [1.895, 8.942, 6.008], [1.994, 6.514, 12.436], [9.952, 2.892, 6.972], [6.951, 3.549, 5.474], [3.434, 4.455, 7.383], [9.718, 8.455, 5.857], [8.378, 7.651, 6.392], [4.564, 4.052, 10.108], [8.195, 7.29, 13.228], [3.227, 8.516, 6.863], [9.994, 8.815, 12.061], [1.522, 6.945, 16.33], [2.241, 0.248, 12.536], [3.613, 6.975, 6.536], [8.701, 10.169, 14.654], [3.77, 1.821, 15.542], [6.135, 9.835, 6.466], [8.929, 6.75, 10.726], [0.512, 7.299, 9.302], [10.2, 7.22, 18.322], [0.296, 9.447, 8.063], [5.799, 5.492, 6.84], [0.222, 7.792, 16.865], [1.672, 9.49, 10.468], [1.646, 0.015, 23.996], [5.48, 8.77, 23.517], [3.23, 8.995, 15.965], [0.277, 0.019, 25.469], [8.852, 0.908, 17.461], [9.483, 1.765, 25.096], [1.645, 7.016, 23.995], [9.483, 8.764, 25.099], [7.495, 3.895, 15.71], [4.973, 10.113, 17.941], [9.088, 5.185, 20.437], [0.874, 7.78, 21.159], [5.526, 7.018, 25.475], [7.635, 8.212, 15.105], [8.337, 0.015, 25.524], [4.886, 5.934, 21.497], [2.758, 1.765, 23.712], [0.15, 6.194, 19.913], [1.544, 10.338, 21.767], [8.748, 8.172, 21.105], [0.278, 7.018, 25.47], [8.337, 3.516, 25.523], [4.23, 8.764, 25.1], [6.894, 7.016, 24.001], [10.266, 9.999, 19.75], [0.23, 5.271, 23.512], [2.659, 3.374, 19.979], [8.006, 1.766, 23.713], [4.772, 4.426, 16.021], [6.547, 3.442, 21.716], [0.384, 0.703, 17.786], [1.645, 3.516, 23.995], [6.329, 8.771, 21.23], [8.337, 7.015, 25.526], [5.526, 0.017, 25.474], [8.006, 5.266, 23.712], [6.647, 1.657, 19.605], [5.561, 1.607, 21.332], [8.008, 8.765, 23.713], [5.526, 3.517, 25.475], [4.23, 5.265, 25.101], [1.853, 4.063, 15.782], [6.08, 1.959, 16.931], [4.23, 1.764, 25.102], [2.894, 8.861, 21.12], [6.657, 6.923, 21.984], [0.231, 8.77, 23.512], [5.48, 5.27, 23.518], [9.497, 0.036, 22.176], [0.277, 3.517, 25.468], [3.085, 3.516, 25.523], [3.344, 7.092, 21.872], [6.974, 5.464, 18.596], [0.383, 1.71, 21.337], [0.522, 9.361, 17.134], [6.895, 0.014, 24.002], [6.844, 0.09, 21.931], [9.62, 7.556, 15.662], [1.501, 4.965, 19.446], [3.085, 0.015, 25.524], [7.887, 3.657, 20.19], [0.23, 1.77, 23.51], [2.759, 8.766, 23.709], [3.755, 1.864, 20.739], [9.482, 5.265, 25.097], [6.894, 3.516, 24.001], [5.479, 1.771, 23.517], [6.327, 7.48, 18.188], [7.082, 9.05, 16.881], [3.084, 7.015, 25.522], [7.039, 0.312, 18.117], [2.758, 5.266, 23.711], [1.057, 1.878, 19.39], [2.159, 8.101, 12.597], [2.736, 8.618, 19.07], [5.585, 7.262, 14.535], [4.562, 2.812, 16.619], [7.982, 4.858, 17.035], [3.843, 6.607, 15.521], [5.74, 7.956, 12.511], [2.487, 5.906, 13.854], [7.054, 9.2, 19.38], [3.644, 2.918, 18.076], [8.834, 1.924, 15.347], [2.536, 0.403, 17.731], [8.25, 3.471, 18.162], [3.428, 9.421, 17.607], [2.101, 2.494, 13.654], [10.22, 3.407, 14.501], [5.336, 6.271, 11.396], [0.562, 5.58, 14.951], [0.283, 6.329, 12.649], [4.575, 9.818, 21.072], [7.304, 6.509, 16.506], [4.207, 4.53, 20.398], [0.647, 1.624, 16.0], [5.331, 7.328, 20.002], [10.096, 9.202, 21.293], [9.153, 2.386, 20.861], [1.535, 3.269, 21.742]]}, "structure_after_r2SCAN": {"cell_angstrom": [10.5, 10.5, 31.0], "elements": "O O Si Si O O O O O Si O O O Si Si Si O O Si O Si O O Si O Si O Si O O O O O O O Si Si O Si O Si Si Si O O O Si Si O Si O O O O Si O O Si O O O O O O Si O O O O O Si O Hf O O O O Hf Hf Hf O O O O O Hf O Hf O Hf O O O O Hf Hf O O Hf O O O Hf Hf Hf O O O O Hf O O Hf O O Hf Hf O O O O O O O O Hf O Hf O O O O Hf O O O Hf Hf O Hf O O Hf O O O O O Tc Tc Yb Yb O O O Yb O O Tc O O O Yb O O O O O O Tc O O", "tags": "0101110001010011111010110011101101100000001000010100000110111011010100112212122211112121211122221212111212221122211211221221111211121221222112121111111111111111111111111111", "positions_angstrom": [[4.548, 9.423, 6.516], [9.833, 3.384, 9.636], [1.286, 8.733, 9.125], [0.252, 2.089, 10.074], [7.462, 1.735, 13.743], [3.811, 1.954, 11.332], [8.358, 1.677, 8.686], [8.595, 7.397, 7.979], [8.01, 4.345, 7.791], [4.289, 5.628, 10.38], [7.079, 8.586, 6.026], [9.998, 0.845, 10.806], [4.397, 6.359, 8.903], [4.321, 5.8, 7.406], [7.59, 0.176, 13.445], [2.425, 1.822, 12.159], [8.927, 9.143, 9.758], [9.737, 5.195, 16.697], [9.501, 7.266, 12.139], [0.946, 1.65, 8.668], [9.358, 7.605, 9.371], [2.76, 8.645, 8.437], [5.938, 1.569, 9.908], [1.314, 2.924, 14.88], [8.089, 6.135, 5.8], [7.242, 4.876, 6.447], [7.872, 10.311, 11.87], [4.53, 2.43, 9.951], [6.487, 9.558, 13.851], [6.336, 0.711, 5.544], [4.275, 9.251, 11.527], [2.737, 5.847, 11.027], [6.229, 2.314, 7.583], [4.678, 7.489, 17.216], [1.336, 2.518, 11.173], [0.662, 1.818, 7.057], [0.393, 9.435, 6.45], [3.767, 2.085, 8.518], [6.037, 2.273, 5.986], [2.039, 2.406, 6.481], [8.977, 3.139, 8.255], [6.831, 1.205, 8.584], [2.707, 9.423, 11.718], [0.237, 0.528, 6.151], [6.647, 10.227, 7.963], [4.456, 2.57, 5.845], [3.451, 2.866, 7.1], [9.26, 9.961, 11.11], [1.895, 8.942, 6.008], [2.043, 6.504, 12.34], [9.952, 2.892, 6.972], [6.951, 3.549, 5.474], [3.434, 4.455, 7.383], [9.718, 8.455, 5.857], [8.378, 7.651, 6.392], [4.626, 4.048, 10.095], [8.268, 7.258, 13.186], [3.227, 8.516, 6.863], [10.018, 8.816, 12.013], [1.674, 6.997, 16.17], [2.261, 0.258, 12.533], [3.613, 6.975, 6.536], [8.754, 10.18, 14.521], [4.071, 1.82, 15.217], [6.135, 9.835, 6.466], [8.93, 6.744, 10.691], [0.512, 7.299, 9.302], [10.413, 7.235, 18.186], [0.296, 9.447, 8.063], [5.799, 5.492, 6.84], [0.368, 7.818, 16.716], [1.654, 9.523, 10.455], [2.004, -0.098, 23.687], [5.839, 8.656, 23.208], [3.495, 8.991, 15.673], [0.636, -0.095, 25.16], [9.05, 0.953, 17.299], [9.841, 1.651, 24.788], [2.003, 6.902, 23.686], [9.841, 8.65, 24.79], [7.685, 3.989, 15.499], [5.171, 10.13, 17.716], [9.376, 4.988, 20.182], [1.284, 7.684, 20.881], [5.884, 6.905, 25.166], [7.752, 8.229, 14.944], [8.696, -0.099, 25.216], [5.2, 5.85, 21.227], [3.116, 1.652, 23.404], [0.364, 6.136, 19.724], [1.893, 10.2, 21.476], [9.232, 8.025, 20.853], [0.637, 6.904, 25.161], [8.696, 3.402, 25.214], [4.588, 8.65, 24.791], [7.253, 6.902, 23.692], [10.643, 9.982, 19.552], [0.589, 5.157, 23.203], [2.934, 3.378, 19.681], [8.364, 1.652, 23.404], [5.006, 4.38, 15.863], [6.859, 3.31, 21.476], [0.58, 0.724, 17.561], [2.004, 3.402, 23.687], [6.563, 8.736, 21.033], [8.695, 6.901, 25.217], [5.884, -0.096, 25.165], [8.365, 5.153, 23.403], [6.911, 1.559, 19.403], [5.78, 1.465, 21.089], [8.367, 8.651, 23.404], [5.885, 3.404, 25.166], [4.588, 5.151, 24.792], [1.96, 4.135, 15.7], [6.374, 1.877, 16.659], [4.589, 1.65, 24.793], [3.305, 8.646, 20.801], [6.976, 6.846, 21.635], [0.59, 8.656, 23.204], [5.838, 5.156, 23.209], [9.813, -0.085, 21.947], [0.636, 3.403, 25.159], [3.444, 3.402, 25.214], [3.647, 6.931, 21.714], [7.121, 5.647, 18.462], [0.781, 1.581, 21.044], [0.618, 9.395, 16.928], [7.253, -0.099, 23.693], [7.196, 0.003, 21.653], [9.743, 7.543, 15.538], [1.762, 4.977, 19.216], [3.444, -0.099, 25.215], [8.21, 3.432, 20.018], [0.589, 1.656, 23.202], [3.117, 8.652, 23.4], [4.037, 1.902, 20.457], [9.84, 5.152, 24.789], [7.252, 3.402, 23.692], [5.838, 1.657, 23.208], [6.442, 7.532, 18.008], [7.25, 9.038, 16.732], [3.443, 6.901, 25.214], [7.282, 0.27, 17.909], [3.116, 5.152, 23.402], [1.385, 1.868, 19.1], [2.239, 8.086, 12.519], [2.934, 8.664, 18.791], [5.609, 7.289, 14.393], [4.849, 2.737, 16.36], [8.07, 4.929, 16.884], [3.91, 6.563, 15.372], [5.755, 8.034, 12.391], [2.537, 5.881, 13.746], [7.265, 9.141, 19.19], [3.904, 2.75, 17.79], [8.93, 2.015, 15.179], [2.698, 0.345, 17.344], [8.202, 3.512, 17.982], [3.655, 9.416, 17.313], [2.222, 2.552, 13.591], [10.336, 3.499, 14.389], [5.292, 6.314, 11.397], [0.619, 5.63, 14.847], [0.337, 6.345, 12.572], [4.828, 9.882, 20.964], [7.385, 6.533, 16.286], [4.486, 4.55, 20.041], [0.766, 1.674, 15.834], [5.309, 7.492, 19.864], [10.498, 9.134, 21.065], [9.516, 2.158, 20.566], [1.863, 3.186, 21.453]]}, "run_times": ["melt and quench of 2 cells with the learned potential PET-MAD, 64 runs (172 atoms): 3,918 to 6,129 s each on 4 vCPUs (AMD EPYC).", "r²SCAN relaxation in VASP, 125 runs (172 atoms): 1,512 to 23,569 s each on 16 vCPUs (AMD EPYC, Intel Xeon).", "HSE06 single point in VASP, 4 runs (172 atoms): 1,584 to 2,868 s each on 16 vCPUs (AMD EPYC).", "r²SCAN relaxation in VASP, with no result as it passed its time limit, 2 runs: 24,004 s each on 16 vCPUs (AMD EPYC)."]}